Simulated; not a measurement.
{"formula": "AlTa3N4", "space_group": "Pm-3m", "property": "Bader charges", "method": {"name": "r²SCAN, with Bader's analysis of the density", "program": "our DFT code", "known_error": "In our tests on over 100 crystals, our DFT code's and VASP's mean charges of an element differed by 0.01 e in the median, and by about 0.3 e at most, in perchlorates, where our DFT code's match a calculation with all the electrons."}, "notes": ["Sites are numbered by element in the order of the structure's list, and are given only where an element's atoms differ by 0.05 e or more.", "A Bader charge is not an oxidation state: in a salt it's usually smaller, and in an alloy it also counts how the atoms share the space.", "Our own script averages the atoms' charges, and gives any maximum of the density on a bond between two like atoms of a non-metal or metalloid to those atoms.", "Electrons between the atoms, as in an electride, count as an atom's unless the density has a maximum there.", "The values leave out spin–orbit coupling."], "values": {"mean_charges_e": {"Al": 2.43, "Ta": 1.99, "N": -2.1}, "charges_of_unlike_sites_e": {"N1": -1.97, "N2": -2.14}, "mean_basin_volumes_Å3": {"Al": 4.1, "Ta": 10.8, "N": 11.5}}, "structure": {"cell": {"a": 4.356}, "sites": [["Al", "1a", 0, 0, 0], ["Ta", "3c", 0, 0.5, 0.5], ["N", "1b", 0.5, 0.5, 0.5], ["N", "3d", 0.5, 0, 0]], "relaxed_in": "r²SCAN", "starting_structure": "an ordered model of a disordered alloy, made by putting other elements into a structure from the Materials Project or the Crystallography Open Database and relaxing it with the learned potential PET-OMat"}, "ground_state": {"method": "r²SCAN", "program": "our DFT code", "energy_above_hull_meV_per_atom": 570, "magnetic_order": "none"}, "run_times": {"this_property": ["Our DFT code, r²SCAN single point with Bader charges (8 atoms, 1,024 k-points): 9 s on 4 vCPUs (AMD EPYC)."]}}